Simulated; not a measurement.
{"formula": "Na3PdGa3O8", "space_group": "R-3m", "property": "orbital make-up of the electronic states", "method": {"name": "r²SCAN, with Löwdin's projections of the states", "program": "our DFT code", "known_error": "In our tests on 61 crystals, our DFT code and VASP agreed within 0.05 eV on a centre and 1 point on a share nine times in ten, but another choice of orbitals often changes a share by 10 to 60% of itself, and typically moves a centre by 0.1 eV, or by 0.3 for an early metal's d and 0.7 for a metal's p."}, "notes": ["Our DFT code projects the states on free atoms' orbitals, made orthogonal by Löwdin's method, and our own script averages over energy, so counts and shares are approximate.", "A shell's centre is the mean energy of the middle 80% of its filled states, over all its element's atoms, and its marks are the means around their 10% and 90% points. Its count includes its share of the bonds, so a formally empty shell has one too.", "What a shell has below the lowest energy that is counted, as in the 2s bands of N, O and F, is left out, so its count can be short.", "Energies are from the valence-band top, and states are counted down to −12 eV, or −17 for Ga 4s. A shell may have gaps between its marks, so its centre is a mean and needn't be a level. Weight in a distant band can pull a mark far out, and the centre too.", "The shares of the highest filled and the lowest empty state are means over any states that are degenerate with them. Those within 0.3 eV can differ, since a flatter band nearby can outweigh that state.", "The rest of the states lies in shells that aren't named, such as most elements' outer s, or in no orbital, as between the atoms. Most metals' empty p shells aren't projected on, so their neighbours' counts and shares take in part of that weight.", "The remaining notes are on the crystal's structure and ground state.", "In our tests on compounds of Rh, Ir, Pd, Pt or Au with oxygen or a halogen, the gap in r²SCAN was typically 30 to 50% narrower than HSE06's, which may itself be too wide."], "values": {"filled_shells": {"Pd 4d": {"electrons_per_atom": 7.9, "centre_eV": -3.33, "lower_mark_eV": -5.7, "upper_mark_eV": -0.4}, "Ga 4s": {"electrons_per_atom": 0.5, "centre_eV": -5.23, "lower_mark_eV": -6.4, "upper_mark_eV": -2.6}, "Ga 4p": {"electrons_per_atom": 0.7, "centre_eV": -3.43, "lower_mark_eV": -5.3, "upper_mark_eV": -1.3}, "O 2p": {"electrons_per_atom": 5.0, "centre_eV": -2.33, "lower_mark_eV": -5.2, "upper_mark_eV": -0.6}}, "shares_within_0.3_eV_of_the_valence_band_top_percent": {"O 2p": 73, "Pd 4d": 23, "Ga 4p": 1, "Ga 4s": 1, "the rest": 3}, "shares_within_0.3_eV_of_the_conduction_band_bottom_percent": {"O 2p": 44, "Pd 4d": 43, "Ga 4p": 4, "the rest": 8}, "shares_of_the_highest_filled_state_percent": {"O 2p": 79, "Pd 4d": 18, "Ga 4s": 1, "the rest": 3}, "shares_of_the_lowest_empty_state_percent": {"Pd 4d": 44, "O 2p": 41, "Ga 4p": 5, "the rest": 10}}, "structure": {"cell": {"a": 5.958, "c": 16.108}, "sites": [["Na", "9d", 0.5, 0, 0.5], ["Pd", "3a", 0, 0, 0], ["Ga", "9e", 0.5, 0, 0], ["O", "6c", 0, 0, 0.2678], ["O", "18h", 0.1666, 0.8334, 0.0642]], "relaxed_in": "r²SCAN", "starting_structure": "a calculated one from the Alexandria database"}, "ground_state": {"method": "r²SCAN", "program": "our DFT code", "energy_above_hull_meV_per_atom": 0, "magnetic_order": "none"}, "run_times": {"this_property": ["Our DFT code, r²SCAN single point with density of states (15 atoms, 5×5×5 k-mesh, 11×11×11 k-mesh for the density of states): 9 s on 16 vCPUs (Intel Xeon)."]}}